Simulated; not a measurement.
{"formula": "La2PdAu3Ga4", "space_group": "P-4m2", "property": "Mössbauer parameters", "of": {"nucleus": "197Au"}, "method": {"name": "r²SCAN", "program": "dft", "known_error": "Those of linear gold(I) were 11 to 38% too small, and those of square-planar gold(III) up to 1.9 mm/s off, most of all where the measured one is near zero."}, "notes": ["Spin–orbit coupling is left out, which can move the gradients at and beside Au. In our tests it moved some heavy elements' by next to nothing, and Bi's in Bi₂Se₃ by over half.", "The line was fitted to shifts from −1.47 to +2.45 mm/s, so one outside that range may be further off."], "caution": "Some of these results are doubtful; see the notes after them.", "values": {"sites": {"Au1": {"isomer_shift_mm_per_s": null, "quadrupole_splitting_mm_per_s": 0.12, "Vzz_1e21_V_per_m2": 1.12, "asymmetry": 0, "Vzz_axis": "along c"}, "Au2": {"isomer_shift_mm_per_s": null, "quadrupole_splitting_mm_per_s": 0.32, "Vzz_1e21_V_per_m2": 3.06, "asymmetry": 0.0, "Vzz_axis": "along c (towards a neighbouring Ga)"}}}, "structure": {"cell": {"a": 4.444, "c": 10.389}, "sites": [["La", "2g", 0, 0.5, 0.2506], ["Pd", "1a", 0, 0, 0], ["Au", "1b", 0.5, 0.5, 0], ["Au", "2g", 0, 0.5, 0.6322], ["Ga", "1c", 0.5, 0.5, 0.5], ["Ga", "1d", 0, 0, 0.5], ["Ga", "2g", 0, 0.5, 0.8768]], "relaxed_in": "r²SCAN", "starting_structure": "a calculated one from the Alexandria database"}, "ground_state": {"method": "r²SCAN", "program": "dft", "energy_above_hull_meV_per_atom": 1, "magnetic_order": "none"}, "notes_on_the_results": {"notes": ["The parameters are for atoms at rest. Velocities are for the γ ray of 77.3 keV. The splitting has the sign of eQVzz, for the ground level's tabulated quadrupole moment Q of +547 mb (Stone, IAEA, INDC(NDS)-0833, 2021). A site's number counts its element's sites in the structure's order.", "At Au1 the isomer shift comes out as +3.73 mm/s.", "At Au1, a coarser mesh of k-points changes the quadrupole splitting by 0.02 mm/s.", "At Au2 the isomer shift comes out as +4.57 mm/s.", "At Au2, a coarser mesh of k-points changes the quadrupole splitting by 0.02 mm/s.", "By Löwdin's projections in the DFT code, Au1's d orbitals hold 9.55 electrons, and dxy + dx²−y² − (dxz + dyz)/2 − dz² is 0.00, with z along the axis of Vzz; Au2's d orbitals hold 9.51 electrons, and dxy + dx²−y² − (dxz + dyz)/2 − dz² is −0.02, with z along the axis of Vzz. These counts move charge from anions to cations, so they compare only between sites with like neighbours, and to about 0.03 electron. A positive imbalance makes Vzz more positive, but uneven p orbitals, which aren't counted, often outweigh it.", "The isomer shift is against a source in Pt, from the density at the nucleus by a straight line that is fitted to the measured shifts of 12 sites. It misses those by nearly a fifth of their range, so the shift isn't given as a value."]}, "run_times": {"this_property": ["r²SCAN single point with electric field gradients (10 atoms, 1,960 k-points): 1.7 min on 4 vCPUs (Intel Xeon).", "r²SCAN single point with electric field gradients on a coarser k-mesh as a check (10 atoms, 968 k-points): 52 s on 4 vCPUs (Intel Xeon).", "r²SCAN single point (10 atoms, 432 k-points): 46 s on 4 vCPUs (AMD EPYC).", "Together these used 13 vCPU-minutes."]}}